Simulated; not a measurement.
{"formula": "TlTaS3", "space_group": "Pnma", "property": "point defect", "of": {"defect": "Gd on Tl's site"}, "method": {"name": "HSE06 supercell at one k-point, with the atoms held where r²SCAN left them after a search in PBEsol, and corrected for its size, with the 4f electrons of Gd held in the core, as many as Gd³⁺ has", "program": "VASP 6.6.1, with our DFT code for the band gap and the permittivities, and pydefect 0.10.1 for the correction", "known_error": "This sort of defect wasn't checked systematically, but donors' levels deeper than 0.1 eV were 0.3 eV from measured ones on average, and anion vacancies' 0.5 eV; any level at which the 4f shell of Gd gains or loses an electron is missing, and so is any charge that needs one."}, "notes": ["Only the nearest neighbours are listed, so longer bonds may be left out.", "A shallow level's depth isn't the hybrid's own, since the model takes its mass and permittivity from the study in r²SCAN."], "caution": "Some of these results are doubtful; see the notes after them.", "structure": {"cell": {"a": 9.34, "b": 3.519, "c": 14.456}, "sites": [["Tl", "4c", 0.0253, 0.25, 0.1726], ["Ta", "4c", 0.3389, 0.25, 0.9305], ["S", "4c", 0.2461, 0.25, 0.7875], ["S", "4c", 0.3082, 0.25, 0.5], ["S", "4c", 0.479, 0.25, 0.0982]], "relaxed_in": "r²SCAN", "starting_structure": "a measured one from the Crystallography Open Database"}, "values": {"host_band_gap_eV": 1.09, "stable_charges": [2, 1, 0], "further_charges_may_be_stable": true, "transition_levels": [{"charges": "+2/+1", "above_valence_band_eV": 1.07, "below_conduction_band_eV": 0.02, "kind": "shallow donor"}, {"charges": "+1/0", "above_valence_band_eV": 1.09, "below_conduction_band_eV": 0.0, "kind": "shallow donor"}]}, "ground_state": {"method": "r²SCAN", "program": "our DFT code", "energy_above_hull_meV_per_atom": 0, "magnetic_order": "none"}, "notes_on_the_results": {"notes": ["Charges from +2 to 0 were calculated, in a supercell of 60 atoms whose images lie 10.0 Å apart. There, at one mean-value k-point, away from Γ, VASP relaxed twelve defect structures with PBEsol, and then, with r²SCAN, the best at each charge that the defect held. A relaxation stops, often at its first step in the second functional, once it is predicted to gain under 4 meV more in the first or 8 meV in the second, and that gain is counted. One that runs out of steps may have up to 50 meV left. The size correction (after Kumagai and Oba) uses a static permittivity of 20 to over 200 by axis.", "VASP then ran HSE06 on two of the defect's structures and on the perfect cell, with the atoms held. Those are the states that were stable in r²SCAN or might become so, and the hybrid hasn't tested any other charge. The valence-band top is the perfect cell's highest level, moved by r²SCAN's step from its k-point to the true top, and the gap of 1.1 eV is HSE06's by our DFT code. These values leave out spin–orbit coupling, which hardly changes the ground state's gap.", "As the Fermi level rises through the gap, the defect's charge goes from +2 to +1, then 0. (+2/+1) is shallow: no deeper state of its electron was found, and a hydrogen-like model with a calculated band mass of 0.73 free-electron masses binds it by roughly 0.018 eV. (+1/0) is shallow: no deeper state of its electron was found, and a hydrogen-like model with a calculated band mass of 0.73 free-electron masses binds it by under 0.01 eV. No negative state was found to be stable in the gap.", "Counting from the valence-band top, the study from r²SCAN's energies, in the same gap, has (+2/+1) shallow, about 0.018 eV from the conduction-band bottom by a hydrogen-like model; (+1/0) shallow, under 0.01 eV from the conduction-band bottom by a hydrogen-like model.", "At a charge of +2, it has 6 S at 2.75 to 3.03 Å and 1 Tl at 3.69 Å, where Tl had 8 S at 3.14 to 3.43 Å and 2 Tl at 3.52 Å (of which 1 Tl is now 3.73 Å away and 2 S are now 3.96 to 3.98 Å away), and lies 0.7 Å off the site.", "The 4f electrons of Gd are held in the core, so any band edge, level or trapping that they would bring is left out. No run was made at a negative charge, since the search stops where PBEsol shows no level of the defect's own for more electrons, so such a state isn't ruled out.", "The remaining notes are on the crystal's structure and ground state.", "Without spin–orbit coupling, a narrow gap in r²SCAN of a compound of Sb, Te, Hg or Tl can be too wide as well as too narrow."]}, "run_times": {"this_property": ["Our DFT code, r²SCAN single point (20 atoms, 20 k-points): 9 s on 4 vCPUs (AMD EPYC).", "Our DFT code, r²SCAN single point (20 atoms, 84 k-points): 19 s on 4 vCPUs (AMD EPYC).", "Our DFT code, HSE06 single point with band energies (20 atoms, 32 k-points, bands at 3 k-points): 2.1 min on 32 vCPUs (AMD EPYC).", "Our DFT code, HSE06 single point (20 atoms, 32 k-points): 93 s on 32 vCPUs (AMD EPYC).", "Our DFT code, r²SCAN single point with band energies (20 atoms, 48 k-points, bands at 4 k-points): 17 s on 4 vCPUs (AMD EPYC).", "Our DFT code, r²SCAN DFPT Γ-point phonons, permittivity and Born charges with their ground state (20 atoms, 84 k-points, 384-point k-mesh for the density and further k-points of its own for the field's response): 4.6 min on 16 vCPUs (AMD EPYC).", "Our DFT code, r²SCAN DFPT Γ-point phonons with their ground state (20 atoms, 330 k-points): 4.2 min on 16 vCPUs (AMD EPYC).", "pydefect, finite-size charge corrections, 19 runs: 2 to 10 s each on 4 vCPUs, summing to 85 s.", "Its runs, timed or not, include those on the perfect crystal, and the semilocal search for the defect's structures."]}}